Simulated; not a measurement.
{"material": "amorphous Ta₀.₉Hf₀.₁O₂.₄₅ on GaN", "family": "amorphous insulators on GaN and silicon carbide", "design": {"channel": "GaN", "host": "Ta", "guest": "Hf", "share": 0.1, "nitrogen": 0}, "what": "one cell of amorphous Ta₀.₉Hf₀.₁O₂.₄₅", "formula": "Hf3Ta26O71", "method": "Quenched from the melt with the learned potential PET-MAD, which also gave the vibrations, and relaxed with its cell in r²SCAN (our DFT code). The gap with vibrations is from one snapshot, so its difference from the gap at rest is noisy. A gap is at Γ. It passes over one filled level for every 20 anions, and up to as many empty ones that are spread over fewer than ten atoms. The optical permittivity is from r²SCAN in VASP.", "check_against_measurements": {"summary": "Barriers for holes were compared with 18 photoemission values from three groups, mostly of simple oxides on GaN. A change of insulator within one group's values was 0.63 eV off, against 1.03 eV for predicting no change, but among the metal oxides alone it was hardly better than predicting no change. Barriers for electrons failed the same check (1.6 eV off, no better than no change), and oxynitrides, the interface's own dipole and the other properties are unchecked.", "properties": {"barrier for holes": {"bar": "missed, with an error in a change of 0.63 eV, where 0.5 was allowed and predicting no change gives 1.03", "least_change_taken_as_resolved": "0.65 eV"}}, "failed": {"barrier for electrons": "an error in a change of 1.63 eV, against a bar of 0.50 and 1.60 for predicting no change"}}, "known_limit": "Against 12 measured cases on GaN and SiC, ten of this method's conduction edges were within about 0.8 eV, as often high as low. MgO's was about 3 eV too low, and that of an oxide of Al and Ti 1.5 eV too high. So a change in the barrier for electrons between insulators was no better than predicting none.", "caveats": ["By our own rule, a cell is partly crystallised if its cations' strongest Bragg peak is over half a perfect crystal's. Glassy ones have 0.15 to 0.4 of it, and some lie between.", "The hybrid's gaps of these glasses can miss those of real films by about 2 eV either way. Silica's is 9.9 eV against a measured 8.9 (Afanas'ev and Stesmans, 2000), and MgO's barriers on GaN are 2.3 eV for holes and 0.1 for electrons, against a measured 1.2 and 2.8 (Supardan and colleagues, 2019)."], "quench_ps": 13.8, "partly_crystallised": false, "density_g_cm3": 6.762, "optical_permittivity_zz": 3.767, "gap_ev": {"r2scan": 3.937, "hse06": 5.024, "dielectric_dependent_pbe0": 5.936, "dielectric_dependent_pbe0_with_vibrations": 5.809}, "cations": {"Hf": {"anions_around": 6.0, "median_bond_angstrom": 2.095}, "Ta": {"anions_around": 5.731, "median_bond_angstrom": 1.957}}, "largest_force_left_ev_angstrom": 0.05, "structure_from_learned_potential": {"lattice_angstrom": [[11.665, 0.0, 0.0], [0.0, 11.665, 0.0], [0.0, 0.0, 11.665]], "sites_fractional": [["O", 0.0096, 0.3972, 0.6557], ["Ta", 0.2553, 0.1693, 0.3659], ["Ta", 0.285, 0.9739, 0.6414], ["Ta", 0.932, 0.5753, 0.1004], ["O", 0.9091, 0.9833, 0.1286], ["O", 0.4448, 0.228, 0.9341], ["O", 0.0335, 0.4048, 0.8646], ["Ta", 0.4911, 0.1923, 0.5255], ["Ta", 0.3502, 0.2168, 0.0707], ["O", 0.7915, 0.7179, 0.5194], ["O", 0.1103, 0.0694, 0.3926], ["O", 0.5476, 0.0766, 0.6368], ["Ta", 0.8208, 0.1922, 0.8359], ["Ta", 0.839, 0.1504, 0.1044], ["O", 0.691, 0.2254, 0.1027], ["O", 0.9071, 0.9525, 0.4836], ["O", 0.7271, 0.5378, 0.8141], ["O", 0.8238, 0.3292, 0.7499], ["Ta", 0.7444, 0.6571, 0.931], ["O", 0.7944, 0.0663, 0.9608], ["Ta", 0.6168, 0.1805, 0.2452], ["Hf", 0.0571, 0.8847, 0.0728], ["O", 0.8179, 0.1997, 0.2726], ["O", 0.0412, 0.4503, 0.0787], ["O", 0.401, 0.3779, 0.1112], ["O", 0.2459, 0.218, 0.2184], ["O", 0.9015, 0.5688, 0.9283], ["O", 0.3289, 0.1054, 0.5637], ["O", 0.7831, 0.7546, 0.8003], ["Ta", 0.4332, 0.714, 0.9968], ["O", 0.3873, 0.0336, 0.8019], ["O", 0.2307, 0.5317, 0.2464], ["Ta", 0.5314, 0.7584, 0.301], ["O", 0.6607, 0.182, 0.816], ["O", 0.2007, 0.9352, 0.7861], ["O", 0.7682, 0.8313, 0.0028], ["O", 0.4139, 0.8851, 0.6209], ["Ta", 0.2371, 0.8822, 0.3524], ["O", 0.8215, 0.8317, 0.2985], ["O", 0.8382, 0.4385, 0.1644], ["O", 0.0938, 0.0538, 0.6558], ["O", 0.6408, 0.3361, 0.2991], ["Ta", 0.052, 0.3095, 0.9947], ["O", 0.5839, 0.6698, 0.9489], ["O", 0.4734, 0.1731, 0.1836], ["O", 0.1127, 0.5036, 0.4748], ["Ta", 0.3014, 0.9262, 0.9422], ["O", 0.0136, 0.1781, 0.8633], ["O", 0.5939, 0.7477, 0.6723], ["Hf", 0.7203, 0.6312, 0.658], ["O", 0.3732, 0.7941, 0.3352], ["O", 0.2061, 0.9041, 0.5171], ["O", 0.617, 0.8221, 0.1797], ["O", 0.8767, 0.05, 0.7563], ["O", 0.9445, 0.2081, 0.5255], ["O", 0.9891, 0.7284, 0.0883], ["O", 0.1699, 0.2665, 0.479], ["O", 0.775, 0.6293, 0.0902], ["O", 0.977, 0.5924, 0.2661], ["Ta", 0.7651, 0.8891, 0.1604], ["O", 0.6204, 0.9423, 0.8201], ["O", 0.5691, 0.3307, 0.5143], ["O", 0.6107, 0.5364, 0.5713], ["O", 0.448, 0.2601, 0.6885], ["O", 0.5848, 0.1283, 0.4036], ["Ta", 0.0416, 0.3541, 0.5099], ["Ta", 0.7693, 0.8565, 0.4585], ["Ta", 0.0545, 0.0241, 0.8266], ["O", 0.3381, 0.5907, 0.0322], ["O", 0.7153, 0.9286, 0.5986], ["Ta", 0.1146, 0.5883, 0.3416], ["O", 0.9633, 0.3708, 0.3671], ["O", 0.479, 0.6518, 0.1734], ["Ta", 0.3816, 0.5143, 0.1855], ["O", 0.1454, 0.8971, 0.2225], ["Ta", 0.4969, 0.1599, 0.7963], ["O", 0.4558, 0.4778, 0.3268], ["O", 0.4037, 0.8553, 0.0665], ["Ta", 0.9061, 0.4669, 0.7807], ["O", 0.7023, 0.0328, 0.193], ["O", 0.2077, 0.274, 0.0003], ["Ta", 0.5728, 0.9048, 0.6727], ["O", 0.9922, 0.2074, 0.115], ["O", 0.5978, 0.6347, 0.3679], ["O", 0.3877, 0.2473, 0.409], ["O", 0.8577, 0.2742, 0.973], ["O", 0.334, 0.0605, 0.0348], ["O", 0.9693, 0.9018, 0.8928], ["Ta", 0.0118, 0.067, 0.5163], ["O", 0.134, 0.0212, 0.9691], ["O", 0.3811, 0.7929, 0.8653], ["O", 0.3219, 0.0209, 0.3409], ["Ta", 0.5962, 0.4694, 0.4267], ["Ta", 0.8173, 0.3647, 0.2977], ["Hf", 0.7926, 0.9214, 0.8533], ["O", 0.152, 0.7328, 0.3838], ["O", 0.1957, 0.8199, 0.9974], ["O", 0.6132, 0.8614, 0.4053], ["O", 0.8893, 0.5782, 0.6702], ["O", 0.7591, 0.4705, 0.4089]]}, "structure_after_r2scan": {"lattice_angstrom": [[11.803, 0.307, 0.085], [0.307, 11.724, -0.368], [0.085, -0.368, 11.335]], "sites_fractional": [["O", 0.0263, 0.4026, 0.6624], ["Ta", 0.2552, 0.1534, 0.3729], ["Ta", 0.2988, 0.9825, 0.6457], ["Ta", 0.9165, 0.5843, 0.1197], ["O", 0.8996, 0.976, 0.1247], ["O", 0.4499, 0.2031, 0.9361], ["O", 0.0229, 0.4014, 0.8742], ["Ta", 0.4924, 0.1935, 0.5221], ["Ta", 0.3416, 0.2045, 0.072], ["O", 0.8017, 0.7161, 0.5101], ["O", 0.1134, 0.0653, 0.4208], ["O", 0.5695, 0.0697, 0.6051], ["Ta", 0.837, 0.2026, 0.8238], ["Ta", 0.8402, 0.1419, 0.0941], ["O", 0.6893, 0.2139, 0.0842], ["O", 0.9079, 0.9566, 0.4861], ["O", 0.7335, 0.5496, 0.804], ["O", 0.8322, 0.3376, 0.7404], ["Ta", 0.7496, 0.6785, 0.9272], ["O", 0.8239, 0.0663, 0.932], ["Ta", 0.6144, 0.1869, 0.2328], ["Hf", 0.0515, 0.877, 0.1008], ["O", 0.8089, 0.2098, 0.2632], ["O", 0.0195, 0.4504, 0.097], ["O", 0.3878, 0.3672, 0.1203], ["O", 0.2435, 0.1937, 0.2198], ["O", 0.8909, 0.5748, 0.9386], ["O", 0.3338, 0.1079, 0.5613], ["O", 0.7896, 0.7529, 0.7841], ["Ta", 0.4393, 0.7042, 0.0072], ["O", 0.4244, 0.0154, 0.7628], ["O", 0.2262, 0.5414, 0.2323], ["Ta", 0.5376, 0.7551, 0.3127], ["O", 0.6795, 0.1941, 0.8075], ["O", 0.2227, 0.9464, 0.7999], ["O", 0.7616, 0.8505, 0.9765], ["O", 0.4182, 0.8791, 0.59], ["Ta", 0.2429, 0.8686, 0.3681], ["O", 0.8144, 0.8413, 0.298], ["O", 0.8092, 0.473, 0.1815], ["O", 0.1172, 0.0558, 0.6629], ["O", 0.63, 0.3474, 0.2889], ["Ta", 0.0442, 0.308, 0.0007], ["O", 0.5908, 0.6793, 0.9508], ["O", 0.4723, 0.1663, 0.1742], ["O", 0.112, 0.5022, 0.4702], ["Ta", 0.2825, 0.8992, 0.9615], ["O", 0.02, 0.1759, 0.8671], ["O", 0.5993, 0.7618, 0.6832], ["Hf", 0.7234, 0.6344, 0.6465], ["O", 0.3795, 0.7754, 0.3521], ["O", 0.2136, 0.8954, 0.5303], ["O", 0.6067, 0.8322, 0.1909], ["O", 0.9003, 0.0718, 0.7158], ["O", 0.9498, 0.2187, 0.5277], ["O", 0.9865, 0.7263, 0.1016], ["O", 0.1708, 0.273, 0.4731], ["O", 0.7737, 0.683, 0.1007], ["O", 0.9659, 0.6066, 0.2839], ["Ta", 0.7549, 0.8801, 0.151], ["O", 0.6207, 0.9802, 0.8155], ["O", 0.5465, 0.341, 0.5156], ["O", 0.5883, 0.5559, 0.5778], ["O", 0.4649, 0.2446, 0.6954], ["O", 0.5968, 0.1402, 0.3928], ["Ta", 0.04, 0.3596, 0.5063], ["Ta", 0.7759, 0.8591, 0.4666], ["Ta", 0.0618, 0.0182, 0.8252], ["O", 0.3567, 0.5751, 0.0211], ["O", 0.7365, 0.9197, 0.63], ["Ta", 0.1103, 0.5906, 0.3432], ["O", 0.9514, 0.3769, 0.365], ["O", 0.4821, 0.6484, 0.1747], ["Ta", 0.3792, 0.514, 0.1834], ["O", 0.1415, 0.8891, 0.2413], ["Ta", 0.5264, 0.1452, 0.7992], ["O", 0.4427, 0.4929, 0.3357], ["O", 0.3818, 0.8413, 0.0889], ["Ta", 0.9054, 0.4733, 0.7782], ["O", 0.6976, 0.0316, 0.1801], ["O", 0.2019, 0.2723, 0.006], ["Ta", 0.5612, 0.9136, 0.6643], ["O", 0.9869, 0.2016, 0.1143], ["O", 0.6109, 0.6279, 0.36], ["O", 0.3864, 0.2326, 0.4024], ["O", 0.8578, 0.2794, 0.975], ["O", 0.3197, 0.051, 0.0224], ["O", 0.9699, 0.8953, 0.8234], ["Ta", 0.0027, 0.0707, 0.5409], ["O", 0.1101, 0.9956, 0.9847], ["O", 0.3796, 0.7832, 0.8749], ["O", 0.3228, 0.0014, 0.3424], ["Ta", 0.5786, 0.4729, 0.4348], ["Ta", 0.8049, 0.374, 0.3007], ["Hf", 0.7963, 0.9276, 0.807], ["O", 0.1513, 0.7296, 0.3957], ["O", 0.1805, 0.7955, 0.0053], ["O", 0.6136, 0.8573, 0.4366], ["O", 0.8903, 0.5687, 0.6544], ["O", 0.7449, 0.455, 0.4383]]}, "run_times": ["r²SCAN and HSE06 on the channel's crystal in our DFT code (4 atoms): 11 s on 16 vCPUs (Intel Xeon).", "melt, quench and vibrations of the glass with PET-MAD, 6 runs (100 atoms): 1,590 to 1,985 s each on 4 vCPUs (AMD EPYC).", "r²SCAN relaxation of the glass in our DFT code, 6 runs (100 atoms): 165 to 435 s each on 16 vCPUs (AMD EPYC, Intel Xeon).", "levels of the glass in our DFT code, once with HSE06 and twice with dielectric-dependent PBE0, 6 runs (100 atoms): 236 to 501 s each on 16 vCPUs (AMD EPYC).", "melt and quench of the insulator on the channel with PET-MAD, 10 runs (277 atoms): 744 to 1,832 s each on 16 vCPUs (AMD EPYC, Intel Xeon).", "r²SCAN relaxation of the stack in our DFT code, 10 runs (367 atoms): 449 to 983 s each on 16 vCPUs (AMD EPYC, Intel Xeon)."]}